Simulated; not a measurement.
{"formula": "Bi6VO12", "space_group": "R-3", "property": "surface energy and work function", "of": {"face": "(0 1 -1 2)", "termination": "Bi, with O at 0.15 Å beneath it as cut"}, "method": {"name": "r²SCAN on a slab", "program": "dft", "known_error": "In our r²SCAN tests, work functions were 0.2 eV too low on average and up to 0.7 (37 faces of 16 crystals), and five elements' mean surface energies within 21% of measurement; compounds' are untested."}, "notes": ["The surface stress is rough: in our test on one face of a metal, it went from 0.8 to 1.9 N/m with the mesh and the thickness.", "The cut breaks 17.7 Bi–O (2.17 to 2.61 Å) bonds per nm², for the two new faces together.", "The slab is bare and stoichiometric. A learned potential (PET-OMat) chose its cut and starting positions, from which r²SCAN relaxed it, with its middle held. A reconstruction may have been missed, and no other thickness was tried.", "The values leave out spin–orbit coupling."], "caution": "Some of these results are doubtful; see the notes after them.", "structure": {"cell": {"a": 10.185, "c": 9.321}, "sites": [["Bi", "18f", 0.0494, 0.2452, 0.6642], ["V", "3a", 0, 0, 0], ["O", "18f", 0.0419, 0.1713, 0.8865], ["O", "18f", 0.0408, 0.2048, 0.3869]], "relaxed_in": "r²SCAN", "starting_structure": "a calculated one from the Alexandria database", "slab": {"atoms": 57, "thickness_A": 12.4, "surface_cell": {"a": 6.65, "b": 10.19, "gamma": 90.0}}}, "values": {"surface_energy_J_per_m2": null, "work_function_eV": 4.92, "tensile_surface_stress_averaged_over_directions_N_per_m": -0.7, "outer_atoms_move_out_from_slab_middle_A": {"Bi": -0.11}}, "ground_state": {"method": "r²SCAN", "program": "dft", "energy_above_hull_meV_per_atom": 103, "magnetic_order": "none"}, "notes_on_the_results": {"notes": ["Relaxed in a learned potential, the crystal would itself distort in this face's cell. That may have lowered the surface energy by up to 0.04 J/m², so it isn't given as a value. The slab's free planes may have distorted too, so its other values are less sure.", "Relaxing forms new Bi–O bonds of 2.11 Å in place of severed ones.", "It moves O atoms by up to 1.0 Å, so the values are of a face that has rearranged, and may no longer end as it was cut.", "The atoms of so soft a crystal can stay where the learned potential left them, with forces under the limit, so the outer atoms' moves are unsure.", "Another cut of this face gives 0.46 J/m².", "The remaining notes are on the crystal's structure and ground state.", "By learned potentials' estimate, a mixture with Bi₃VO₇ (from OQMD, space group P-1), which is large and not calculated here, lies about 6 meV per atom below the lowest calculated mixture of competing phases. That is too little for an estimate to count, so the energy above the hull may be too low. The estimate rests on a structure that a learned potential relaxed, and DFT didn't.", "The ground state's Fermi level lies about 0.3 eV below a gap of about 1.5 eV, with 1 hole between them for every 19 atoms."]}, "run_times": {"this_property": ["The learned potential PET-OMat, first guess at the structure, which DFT may not use (19 atoms): 10 s on 4 vCPUs (Intel Xeon).", "The learned potential PET-OMat, screening and relaxations of candidate slabs, 5 runs: from 9 s (at most 112 atoms) to 5.8 min (at most 112 atoms, 12 faces) on 16 vCPUs, summing to 12 min.", "r²SCAN relaxation in a fixed cell, 4 runs (cell with vacuum): from 57 s (76 atoms, 16 k-points, 10 steps) to 7.1 min (114 atoms, 12 k-points, 16 steps) on 16 vCPUs (AMD EPYC), summing to 14 min.", "r²SCAN single point, 7 runs: from 46 s (76 atoms, 36 k-points, cell with vacuum) to 2.6 min (114 atoms, 27 k-points, cell with vacuum) on 16 vCPUs, summing to 11 min.", "Together these used 9.9 vCPU-hours.", "These runs were for 4 cuts of its faces together."]}}